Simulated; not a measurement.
{"material": "amorphous Sb₃₃Ge₂₆As₁₁Te₃₀", "family": "selector and phase-change alloys", "design": {"base": "Sb", "second": "Te", "second_percent": 30, "third": "As", "third_percent": 11, "fourth": "Ge", "fourth_percent": 26}, "nominal_atomic_percent": {"As": 11.0, "Ge": 26.0, "Sb": 33.0, "Te": 30.0}, "method": "One cell of this glass, which learned potentials quenched from the melt and DFT then relaxed. One cell's values scatter about the glass's. The melts were cooled under a load, which was chosen to bring six trial glasses near their measured densities. So fast a quench leaves more disorder than a real glass has, and the composition may really crystallise or unmix. VASP then calculated the cells in r²SCAN+rVV10 at one k-point, without spin. A cell counts as relaxed if no force is over 0.15 eV/Å. A learned potential proposes how the ions follow a strain or a field, and directions in which it slides are pinned. That can leave one cell's modulus a fifth too high. The moduli are Voigt's averages, an upper bound. Neighbours are counted within 0.4 Å of the sum of their covalent radii but not across four-membered rings, and their means are over the atoms. The mean bond length averages each kind of bond's median. The formation energy is from the elements' crystals and molecules, whose runs had their own cutoff and k-meshes, with no correction. The electrons' responses are plain r²SCAN's. The spectrum is of independent electrons on a finer mesh, with the empty bands raised by HSE06's shift. Tauc's line is fitted where α is 100,000 to 400,000 per cm. The index is at 1550 nm, from that spectrum alone. The index leaves out the defects' absorption, below the Tauc gap or under 0.25 eV in r²SCAN. A nearly gapless cell's index can be a fifth from the others'.", "check_against_measurements": {"summary": "Against measurements on chalcogenide films and glasses, this method's mean error, and its root-mean-square error in a change, were: density 3% low and 4% (32 cases, and 1 with no value); Young's modulus 14% low and 20% (32 cases); index 7% high and 11% (18 cases); dielectric constant κ 4% high and 24% (8 cases, and 2 with no value); Tauc gap 22% low and 29% (27 cases). Over amorphous materials of all sorts, they were 1% high and 2% for 50 bond lengths, and 1% high and 13% for 53 coordination numbers. Between like materials the Tauc gap did no better than predicting no change. There were too few cases to judge dielectric constant κ. No formation energy or thermal conductivity was compared.", "properties": {"density": {"bar": "met", "least_change_taken_as_resolved": "10%"}, "Young's modulus": {"bar": "missed, with an error in a change of 20%, against a bar of 13% and 44% for predicting no change", "least_change_taken_as_resolved": "22%"}, "refractive index": {"bar": "missed, with an error in a change of 11%, against a bar of 3.5% and 22% for predicting no change", "least_change_taken_as_resolved": "13%"}, "mean bond length": {"bar": "missed, with an error in a change of 2.7% among films, against a bar of 2% and 22% for predicting no change", "least_change_taken_as_resolved": "4%"}, "mean coordination number": {"bar": "missed, with an error in a change of 13% (15% among films), against a bar of 10% and 69% for predicting no change", "least_change_taken_as_resolved": "17%"}}, "failed": {"Tauc gap, between like materials": "an error in a change of 29%, against a bar of 9% and 24% for predicting no change"}}, "atoms_in_the_cell": {"As": 11, "Ge": 26, "Sb": 33, "Te": 30}, "density_g_per_cm3": 5.611, "youngs_modulus_gpa": 28.164, "mean_coordination": 3.02, "mean_bond_length_angstrom": 2.693, "formation_energy_ev_per_atom": 0.079, "bulk_modulus_gpa": 21.684, "shear_modulus_gpa": 10.971, "failures": [], "structure_from_the_learned_potential": {"cubic_cell_side_angstrom": 14.418, "positions_angstrom": {"As": [[11.858, 10.465, 14.273], [12.445, 11.659, 6.288], [7.114, 1.051, 12.39], [1.23, 9.908, 6.485], [8.325, 9.269, 9.717], [12.874, 0.967, 8.374], [8.907, 2.023, 13.77], [4.958, 4.659, 12.298], [1.312, 2.569, 7.443], [11.003, 2.454, 7.879], [5.648, 9.311, 3.366]], "Ge": [[10.198, 1.108, 5.981], [1.951, 13.057, 0.519], [12.576, 4.83, 1.737], [6.858, 10.993, 4.866], [14.147, 2.69, 12.181], [0.09, 4.501, 8.344], [1.308, 13.754, 5.704], [0.152, 11.647, 5.016], [4.812, 1.764, 9.765], [1.567, 6.456, 7.937], [2.717, 13.51, 7.714], [13.571, 10.091, 7.75], [13.885, 0.961, 6.141], [11.829, 13.05, 8.29], [3.134, 3.716, 6.219], [14.015, 10.858, 2.7], [7.758, 3.507, 0.923], [9.476, 3.277, 2.697], [2.578, 1.191, 8.999], [4.576, 9.926, 12.0], [10.338, 10.806, 9.192], [9.825, 11.388, 13.282], [4.958, 2.206, 12.153], [10.28, 12.028, 5.07], [1.01, 6.147, 11.8], [13.907, 7.304, 13.463]], "Sb": [[4.903, 7.307, 5.7], [2.683, 7.099, 3.939], [8.529, 1.398, 10.036], [0.468, 7.456, 5.705], [9.027, 13.294, 0.52], [10.495, 8.655, 1.254], [4.082, 5.577, 7.848], [12.308, 4.599, 6.781], [13.391, 4.786, 10.731], [12.437, 12.605, 1.404], [2.177, 4.229, 3.752], [9.478, 7.499, 11.306], [11.783, 9.213, 10.89], [3.045, 1.2, 13.741], [5.223, 13.389, 6.84], [3.262, 10.56, 3.66], [2.608, 5.518, 14.276], [7.406, 8.013, 7.562], [2.453, 11.227, 9.071], [6.322, 13.156, 13.766], [6.865, 11.193, 11.544], [1.725, 10.248, 1.157], [6.286, 10.449, 1.049], [0.949, 3.13, 0.211], [14.074, 9.907, 12.765], [2.757, 0.697, 3.929], [10.043, 3.317, 11.703], [1.464, 8.122, 10.038], [6.676, 3.297, 8.615], [6.605, 5.228, 4.666], [4.492, 4.903, 2.213], [8.188, 9.279, 13.343], [7.993, 7.168, 2.94]], "Te": [[8.572, 5.478, 6.874], [14.1, 11.813, 9.664], [11.418, 2.382, 1.248], [4.367, 8.656, 14.245], [5.457, 2.323, 1.527], [5.895, 13.776, 9.561], [0.709, 7.064, 1.344], [12.466, 8.81, 3.36], [11.539, 6.272, 14.03], [13.461, 3.181, 4.689], [4.281, 8.02, 10.253], [8.912, 9.273, 5.536], [2.827, 11.833, 11.874], [12.55, 7.823, 8.583], [9.165, 13.456, 7.213], [10.455, 5.561, 3.531], [5.26, 10.529, 7.083], [11.846, 14.333, 4.359], [5.018, 1.989, 5.961], [14.054, 13.059, 13.519], [9.92, 12.683, 11.059], [11.981, 1.243, 12.118], [2.895, 4.272, 10.757], [8.251, 1.864, 4.488], [7.449, 5.996, 0.319], [1.302, 0.674, 11.281], [7.084, 5.167, 10.801], [0.526, 0.18, 2.202], [4.52, 13.072, 3.048], [8.969, 11.155, 2.379]]}}, "structure_relaxed_by_dft": {"cubic_cell_side_angstrom": 14.62, "positions_angstrom": {"As": [[11.96, 10.746, 14.521], [12.497, 11.903, 6.313], [7.18, 1.074, 12.791], [1.147, 10.161, 6.475], [8.104, 9.342, 9.941], [13.091, 1.033, 8.391], [9.165, 2.075, 14.038], [4.959, 4.495, 12.632], [1.511, 2.682, 7.515], [11.321, 2.59, 7.812], [5.736, 9.42, 3.374]], "Ge": [[10.407, 1.278, 5.94], [1.838, 13.521, 0.404], [12.602, 5.22, 1.84], [7.067, 10.947, 4.984], [14.4, 2.435, 12.026], [0.176, 4.584, 8.337], [1.453, 13.92, 5.732], [0.05, 11.943, 5.041], [4.762, 1.769, 10.07], [1.677, 6.563, 8.027], [2.881, 13.565, 7.736], [13.692, 10.305, 7.781], [14.511, 1.158, 6.376], [11.966, 13.355, 8.35], [3.242, 3.806, 6.134], [14.305, 11.219, 2.654], [8.029, 3.668, 0.91], [9.654, 3.483, 2.744], [2.684, 1.075, 8.99], [4.58, 10.013, 12.211], [10.14, 10.815, 9.243], [9.892, 11.575, 13.544], [4.87, 2.019, 12.54], [10.185, 12.326, 5.287], [0.536, 6.246, 11.916], [13.751, 7.496, 13.555]], "Sb": [[4.912, 7.459, 5.696], [2.662, 7.308, 3.932], [8.528, 1.154, 10.406], [0.537, 7.637, 5.798], [9.141, 13.523, 0.603], [10.698, 8.965, 1.4], [4.189, 5.639, 7.809], [12.671, 4.611, 6.63], [13.535, 4.566, 10.673], [12.82, 13.047, 1.339], [2.337, 4.422, 3.649], [9.365, 7.262, 11.14], [11.614, 9.096, 10.737], [3.199, 1.302, 0.021], [5.483, 13.433, 7.088], [3.392, 10.79, 3.679], [2.225, 5.444, 13.831], [7.637, 7.858, 7.757], [2.419, 11.304, 9.171], [6.418, 13.443, 14.125], [6.858, 11.398, 11.871], [1.946, 10.744, 1.108], [6.408, 10.584, 1.045], [0.84, 2.985, 14.456], [13.691, 9.991, 12.616], [3.017, 0.652, 4.008], [10.11, 3.256, 11.832], [1.498, 8.126, 10.22], [6.834, 3.108, 8.996], [6.542, 5.38, 4.583], [4.821, 5.065, 2.308], [8.229, 9.516, 13.605], [8.071, 7.311, 3.009]], "Te": [[9.582, 5.897, 8.608], [14.32, 12.025, 9.661], [11.669, 2.639, 1.367], [4.485, 8.804, 14.513], [5.822, 2.495, 1.721], [5.844, 13.84, 9.887], [0.752, 7.286, 0.973], [12.783, 9.119, 3.339], [11.453, 6.438, 14.277], [13.79, 3.0, 4.638], [4.316, 7.949, 10.615], [9.036, 9.038, 5.616], [2.652, 11.748, 12.024], [12.914, 7.896, 8.565], [9.304, 14.065, 7.429], [10.491, 5.771, 3.722], [5.471, 10.605, 7.236], [11.817, 14.373, 4.363], [4.979, 1.906, 5.972], [14.279, 13.297, 13.543], [10.303, 12.659, 11.229], [12.085, 1.19, 12.172], [3.042, 4.244, 10.883], [8.402, 2.001, 4.468], [7.603, 6.118, 0.32], [1.167, 0.442, 10.995], [7.082, 4.95, 11.134], [0.468, 0.231, 2.294], [4.86, 13.215, 3.385], [9.194, 11.465, 2.567]]}}, "run_times": ["melt and quench on a learned NEP in LAMMPS, and an anneal on PET-MAD-S 1.6, 6 runs (100 atoms): 1,056 to 1,360 s each on 4 vCPUs (AMD EPYC).", "r²SCAN+rVV10 relaxation in VASP, 6 runs (100 atoms): 733 to 2,396 s each on 16 vCPUs (AMD EPYC).", "a step, with no result, 4 runs: 68 to 120 s each on 16 vCPUs (AMD EPYC).", "r²SCAN+rVV10 elastic constants in VASP, 6 runs (100 atoms): 607 to 1,348 s each on 16 vCPUs (AMD EPYC).", "HSE06 levels in VASP, 4 runs (100 atoms): 201 to 206 s each on 16 vCPUs (AMD EPYC).", "r²SCAN optical spectrum in VASP, 4 runs (100 atoms): 398 to 775 s each on 16 vCPUs (AMD EPYC, Intel Xeon)."]}